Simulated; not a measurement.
{"series": "Guests in place of Ru at 0.0 and 4.6 Å in Ru(10-10)", "what_changes": "the guest", "about": "These values are gathered from the members' own records, and the series may have further members that aren't given here. A pair of members is compared in the methods that have both. The methods disagree on it if two put it in opposite orders, each by more than any stated margin, and it's otherwise too close to tell if one is within that margin. Signs are counted likewise. A percentage is null where the mean size is within the margin. Agreement between methods doesn't show that they're right.", "quantities": [{"quantity": "the formation energy at the inner site, in eV", "methods_and_checks": ["Plane-wave PAW DFT in VASP 6.6.1, with its usual datasets at 450 eV. rev-vdW-DF2 made the structures, from the proposals of the learned potential PET-MAD. RPBE, BEEF-vdW and r²SCAN+rVV10 are single points on those, with all lengths scaled to each one's own lattice. The face is an ideal one, in a small cell with no other defect, and energies are electronic unless they say otherwise. The outer site is that element's outermost, and the inner one the deepest that was calculated on the same sublattice, each with its depth under the face's outermost atoms. B, C, N, O, P, S, the halogens, Ga, As, In and Sb are counted from their hydrides less H2, H from H2, Mn from its free atom, and the rest from their solids. Our check against measurements, mostly quoted ones, had only lone atoms in pure metals, with no halogen and only two on a lattice site. It added the interstitials' zero-point energies. For the deepest H's energy against the enthalpy of solution in the bulk, in 14 cases (H), rev-vdW-DF2 was off by a mean 0.11 eV (24% of their mean size), and by 21% in the changes between them, which met our mark. The first figure is 42% in RPBE, 52% in BEEF-vdW and 23% in r²SCAN+rVV10. For the face's state against the deepest, beside the enthalpy of segregation, in 15 cases (C, S, Si and H), rev-vdW-DF2 was off by a mean 0.29 eV (23% of their mean size), and by 56% in the changes between them, which missed our mark. The first figure is 25% in RPBE, 25% in BEEF-vdW and 30% in r²SCAN+rVV10. Those on a lattice site were off by 0.70 eV (50%) and 0.75 eV (79%), against measurements that we had marked beforehand as weak."], "members": [{"member": "H", "note": "At 0.0 Å the guest lies 1.7 Å off the site, at the side of the vacancy, whose own cost these energies include. At 4.6 Å the guest lies 1.1 Å off the site, at the side of the vacancy, whose own cost these energies include. The state at 0.0 Å isn't the lowest that was found. A structure with the guest over 2.4 Å from the site lies 0.08 eV lower, in rev-vdW-DF2 on the structures' mesh, and such structures weren't sought for themselves.", "rev-vdW-DF2": 2.56, "RPBE": 2.46, "BEEF-vdW": 2.63, "r²SCAN+rVV10": 2.56}, {"member": "B"}, {"member": "C", "note": "At 0.0 Å the guest lies 0.9 Å off the site, beside or over the vacancy, rather than in it. At 4.6 Å the guest lies 1.6 Å off the site, beside or over the vacancy, rather than in it.", "rev-vdW-DF2": 4.56, "RPBE": 4.68, "BEEF-vdW": 4.56, "r²SCAN+rVV10": 4.82}, {"member": "N", "note": "At 0.0 Å the guest lies 2.1 Å off the site, beside or over the vacancy, rather than in it. At 4.6 Å the guest lies 1.0 Å off the site, beside or over the vacancy, rather than in it. The state at 0.0 Å isn't the lowest that was found. A structure with the guest over 2.4 Å from the site lies 0.32 eV lower, in rev-vdW-DF2 on the structures' mesh, and such structures weren't sought for themselves. The state at 0.7 Å isn't the lowest that was found. A structure with the guest over 2.4 Å from the site lies 0.05 eV lower, in rev-vdW-DF2 on the structures' mesh, and such structures weren't sought for themselves.", "rev-vdW-DF2": 4.04, "RPBE": 4.31, "BEEF-vdW": 4.12, "r²SCAN+rVV10": 4.27}, {"member": "O", "note": "At 0.0 Å the guest lies 2.1 Å off the site, beside or over the vacancy, rather than in it. At 4.6 Å the guest lies 1.0 Å off the site, beside or over the vacancy, rather than in it. The state at 0.0 Å isn't the lowest that was found. A structure with the guest over 2.4 Å from the site lies 0.15 eV lower, in rev-vdW-DF2 on the structures' mesh, and such structures weren't sought for themselves. The state at 0.7 Å isn't the lowest that was found. A structure with the guest over 2.4 Å from the site lies 0.14 eV lower, in rev-vdW-DF2 on the structures' mesh, and such structures weren't sought for themselves.", "rev-vdW-DF2": 3.71, "RPBE": 4.0, "BEEF-vdW": 3.8, "r²SCAN+rVV10": 3.8}, {"member": "F", "note": "At 0.0 Å the guest lies 2.1 Å off the site, beside or over the vacancy, rather than in it. The state at 0.7 Å isn't the lowest that was found. A structure with the guest over 2.4 Å from the site lies 0.21 eV lower, in rev-vdW-DF2 on the structures' mesh, and such structures weren't sought for themselves.", "rev-vdW-DF2": 4.41, "RPBE": 4.64, "BEEF-vdW": 4.32, "r²SCAN+rVV10": 4.38}, {"member": "Mg"}, {"member": "Al"}, {"member": "Si"}, {"member": "P", "BEEF-vdW": 0.4}, {"member": "S", "note": "The state at 0.0 Å isn't the lowest that was found. A structure with the guest over 2.4 Å from the site lies 0.25 eV lower, in rev-vdW-DF2 on the structures' mesh, and such structures weren't sought for themselves.", "rev-vdW-DF2": 1.87, "RPBE": 2.4, "BEEF-vdW": 2.04, "r²SCAN+rVV10": 2.11}, {"member": "Cl", "note": "At 0.0 Å the guest lies 2.1 Å off the site, beside or over the vacancy, rather than in it. The state at 0.0 Å isn't the lowest that was found. A structure with the guest over 2.4 Å from the site lies 0.10 eV lower, in rev-vdW-DF2 on the structures' mesh, and such structures weren't sought for themselves.", "rev-vdW-DF2": 4.35, "RPBE": 4.91, "BEEF-vdW": 4.55, "r²SCAN+rVV10": 4.64}, {"member": "Sc"}, {"member": "Ti", "rev-vdW-DF2": -1.1, "RPBE": -1.04, "r²SCAN+rVV10": -1.16}, {"member": "Mn", "note": "The clean slab is a magnet in r²SCAN+rVV10, by 0.20 eV, with 5.9 μB, which may be that method's own error. Its formation energies are counted from that form. Each state is the lowest of its starts in that method, one of them with a moment on every atom, and other magnetic orders may be lower. The state at 0.0 Å has a moment in r²SCAN+rVV10 that differs from rev-vdW-DF2's by over 0.8 μB, so that method's structure may differ too. The state at 0.7 Å has a moment in r²SCAN+rVV10 that differs from rev-vdW-DF2's by over 0.8 μB, so that method's structure may differ too. The state at 3.0 Å has a moment in r²SCAN+rVV10 that differs from rev-vdW-DF2's by over 0.8 μB, so that method's structure may differ too. The state at 4.6 Å has a moment in r²SCAN+rVV10 that differs from rev-vdW-DF2's by over 0.8 μB, so that method's structure may differ too.", "rev-vdW-DF2": -3.89, "RPBE": -3.24, "BEEF-vdW": -3.33, "r²SCAN+rVV10": -3.42}, {"member": "Co", "note": "The clean slab is a magnet in r²SCAN+rVV10, by 0.20 eV, with 5.9 μB, which may be that method's own error. Its formation energies are counted from that form. Each state is the lowest of its starts in that method, one of them with a moment on every atom, and other magnetic orders may be lower. The state at 0.0 Å has a moment in r²SCAN+rVV10 that differs from rev-vdW-DF2's by over 0.8 μB, so that method's structure may differ too. The state at 0.7 Å has a moment in r²SCAN+rVV10 that differs from rev-vdW-DF2's by over 0.8 μB, so that method's structure may differ too. The state at 3.0 Å has a moment in RPBE, BEEF-vdW and r²SCAN+rVV10 that differs from rev-vdW-DF2's by over 0.8 μB, so that method's structure may differ too. The state at 3.0 Å has almost no net moment in rev-vdW-DF2, and a second start, from scratch, found no lower state. The state at 4.6 Å has a moment in r²SCAN+rVV10 that differs from rev-vdW-DF2's by over 0.8 μB, so that method's structure may differ too. The state at 4.6 Å has almost no net moment in rev-vdW-DF2, and a second start, from scratch, found no lower state."}, {"member": "Ni"}, {"member": "Cu", "RPBE": 0.8}, {"member": "Zn"}, {"member": "Ga", "rev-vdW-DF2": -1.47, "RPBE": -1.17, "BEEF-vdW": -1.41, "r²SCAN+rVV10": -1.64}, {"member": "Ge", "RPBE": 0.3}, {"member": "As", "rev-vdW-DF2": 0.09}, {"member": "Br", "note": "At 0.0 Å the guest lies 2.0 Å off the site, beside or over the vacancy, rather than in it. The state at 0.0 Å isn't the lowest that was found. A structure with the guest over 2.4 Å from the site lies 0.10 eV lower, in rev-vdW-DF2 on the structures' mesh, and such structures weren't sought for themselves.", "rev-vdW-DF2": 4.25, "RPBE": 4.84, "BEEF-vdW": 4.44, "r²SCAN+rVV10": 4.67}, {"member": "Zr"}, {"member": "Nb"}, {"member": "Mo"}, {"member": "Rh", "rev-vdW-DF2": -0.06, "RPBE": -0.05, "BEEF-vdW": -0.04, "r²SCAN+rVV10": -0.06}, {"member": "Pd"}, {"member": "Ag", "rev-vdW-DF2": 1.73, "RPBE": 1.79, "BEEF-vdW": 1.82, "r²SCAN+rVV10": 1.81}, {"member": "In"}, {"member": "Sn"}, {"member": "Sb", "RPBE": -0.03}, {"member": "I", "note": "At 0.0 Å the guest lies 1.3 Å off the site, beside or over the vacancy, rather than in it. The state at 0.0 Å isn't the lowest that was found. A structure with the guest over 2.4 Å from the site lies 0.10 eV lower, in rev-vdW-DF2 on the structures' mesh, and such structures weren't sought for themselves.", "rev-vdW-DF2": 3.64, "RPBE": 4.24, "BEEF-vdW": 3.73, "r²SCAN+rVV10": 3.96}, {"member": "Hf"}, {"member": "Ta"}, {"member": "W", "r²SCAN+rVV10": -0.2}, {"member": "Ir"}, {"member": "Pt", "rev-vdW-DF2": -0.06, "RPBE": -0.07, "BEEF-vdW": -0.02, "r²SCAN+rVV10": -0.08}]}, {"quantity": "the energy at the outer site over that at the inner, in eV", "methods_and_checks": ["Plane-wave PAW DFT in VASP 6.6.1, with its usual datasets at 450 eV. rev-vdW-DF2 made the structures, from the proposals of the learned potential PET-MAD. RPBE, BEEF-vdW and r²SCAN+rVV10 are single points on those, with all lengths scaled to each one's own lattice. The face is an ideal one, in a small cell with no other defect, and energies are electronic unless they say otherwise. The outer site is that element's outermost, and the inner one the deepest that was calculated on the same sublattice, each with its depth under the face's outermost atoms. B, C, N, O, P, S, the halogens, Ga, As, In and Sb are counted from their hydrides less H2, H from H2, Mn from its free atom, and the rest from their solids. Our check against measurements, mostly quoted ones, had only lone atoms in pure metals, with no halogen and only two on a lattice site. It added the interstitials' zero-point energies. For the deepest H's energy against the enthalpy of solution in the bulk, in 14 cases (H), rev-vdW-DF2 was off by a mean 0.11 eV (24% of their mean size), and by 21% in the changes between them, which met our mark. The first figure is 42% in RPBE, 52% in BEEF-vdW and 23% in r²SCAN+rVV10. For the face's state against the deepest, beside the enthalpy of segregation, in 15 cases (C, S, Si and H), rev-vdW-DF2 was off by a mean 0.29 eV (23% of their mean size), and by 56% in the changes between them, which missed our mark. The first figure is 25% in RPBE, 25% in BEEF-vdW and 30% in r²SCAN+rVV10. Those on a lattice site were off by 0.70 eV (50%) and 0.75 eV (79%), against measurements that we had marked beforehand as weak."], "members": [{"member": "H", "note": "At 0.0 Å the guest lies 1.7 Å off the site, at the side of the vacancy, whose own cost these energies include. At 4.6 Å the guest lies 1.1 Å off the site, at the side of the vacancy, whose own cost these energies include. The state at 0.0 Å isn't the lowest that was found. A structure with the guest over 2.4 Å from the site lies 0.08 eV lower, in rev-vdW-DF2 on the structures' mesh, and such structures weren't sought for themselves.", "rev-vdW-DF2": -1.99, "RPBE": -1.8, "BEEF-vdW": -1.97, "r²SCAN+rVV10": -2.0}, {"member": "B", "rev-vdW-DF2": -2.22, "RPBE": -2.09, "BEEF-vdW": -2.13, "r²SCAN+rVV10": -2.36}, {"member": "C", "note": "At 0.0 Å the guest lies 0.9 Å off the site, beside or over the vacancy, rather than in it. At 4.6 Å the guest lies 1.6 Å off the site, beside or over the vacancy, rather than in it.", "rev-vdW-DF2": -2.15, "RPBE": -1.88, "BEEF-vdW": -2.02, "r²SCAN+rVV10": -2.19}, {"member": "N", "note": "At 0.0 Å the guest lies 2.1 Å off the site, beside or over the vacancy, rather than in it. At 4.6 Å the guest lies 1.0 Å off the site, beside or over the vacancy, rather than in it. The state at 0.0 Å isn't the lowest that was found. A structure with the guest over 2.4 Å from the site lies 0.32 eV lower, in rev-vdW-DF2 on the structures' mesh, and such structures weren't sought for themselves. The state at 0.7 Å isn't the lowest that was found. A structure with the guest over 2.4 Å from the site lies 0.05 eV lower, in rev-vdW-DF2 on the structures' mesh, and such structures weren't sought for themselves.", "rev-vdW-DF2": -2.54, "RPBE": -2.59, "BEEF-vdW": -2.58, "r²SCAN+rVV10": -2.61}, {"member": "O", "note": "At 0.0 Å the guest lies 2.1 Å off the site, beside or over the vacancy, rather than in it. At 4.6 Å the guest lies 1.0 Å off the site, beside or over the vacancy, rather than in it. The state at 0.0 Å isn't the lowest that was found. A structure with the guest over 2.4 Å from the site lies 0.15 eV lower, in rev-vdW-DF2 on the structures' mesh, and such structures weren't sought for themselves. The state at 0.7 Å isn't the lowest that was found. A structure with the guest over 2.4 Å from the site lies 0.14 eV lower, in rev-vdW-DF2 on the structures' mesh, and such structures weren't sought for themselves.", "rev-vdW-DF2": -3.0, "RPBE": -3.04, "BEEF-vdW": -3.03, "r²SCAN+rVV10": -3.01}, {"member": "F", "note": "At 0.0 Å the guest lies 2.1 Å off the site, beside or over the vacancy, rather than in it. The state at 0.7 Å isn't the lowest that was found. A structure with the guest over 2.4 Å from the site lies 0.21 eV lower, in rev-vdW-DF2 on the structures' mesh, and such structures weren't sought for themselves.", "rev-vdW-DF2": -4.06, "RPBE": -4.07, "BEEF-vdW": -4.01, "r²SCAN+rVV10": -4.11}, {"member": "Mg", "rev-vdW-DF2": -1.87, "RPBE": -1.57, "BEEF-vdW": -1.62, "r²SCAN+rVV10": -1.87}, {"member": "Al", "rev-vdW-DF2": -1.28, "RPBE": -1.04, "r²SCAN+rVV10": -1.29}, {"member": "Si", "rev-vdW-DF2": -1.67, "RPBE": -1.52, "BEEF-vdW": -1.5, "r²SCAN+rVV10": -1.76}, {"member": "P", "rev-vdW-DF2": -2.61, "RPBE": -2.53, "BEEF-vdW": -2.51, "r²SCAN+rVV10": -2.8}, {"member": "S", "note": "The state at 0.0 Å isn't the lowest that was found. A structure with the guest over 2.4 Å from the site lies 0.25 eV lower, in rev-vdW-DF2 on the structures' mesh, and such structures weren't sought for themselves.", "rev-vdW-DF2": -3.23, "RPBE": -3.1, "BEEF-vdW": -3.12, "r²SCAN+rVV10": -3.45}, {"member": "Cl", "note": "At 0.0 Å the guest lies 2.1 Å off the site, beside or over the vacancy, rather than in it. The state at 0.0 Å isn't the lowest that was found. A structure with the guest over 2.4 Å from the site lies 0.10 eV lower, in rev-vdW-DF2 on the structures' mesh, and such structures weren't sought for themselves.", "rev-vdW-DF2": -4.91, "RPBE": -5.03, "BEEF-vdW": -4.99, "r²SCAN+rVV10": -5.24}, {"member": "Sc", "rev-vdW-DF2": -1.67, "RPBE": -1.52, "BEEF-vdW": -1.45, "r²SCAN+rVV10": -1.77}, {"member": "Ti"}, {"member": "Mn", "note": "The clean slab is a magnet in r²SCAN+rVV10, by 0.20 eV, with 5.9 μB, which may be that method's own error. Its formation energies are counted from that form. Each state is the lowest of its starts in that method, one of them with a moment on every atom, and other magnetic orders may be lower. The state at 0.0 Å has a moment in r²SCAN+rVV10 that differs from rev-vdW-DF2's by over 0.8 μB, so that method's structure may differ too. The state at 0.7 Å has a moment in r²SCAN+rVV10 that differs from rev-vdW-DF2's by over 0.8 μB, so that method's structure may differ too. The state at 3.0 Å has a moment in r²SCAN+rVV10 that differs from rev-vdW-DF2's by over 0.8 μB, so that method's structure may differ too. The state at 4.6 Å has a moment in r²SCAN+rVV10 that differs from rev-vdW-DF2's by over 0.8 μB, so that method's structure may differ too.", "rev-vdW-DF2": -0.5, "RPBE": -0.55}, {"member": "Co", "note": "The clean slab is a magnet in r²SCAN+rVV10, by 0.20 eV, with 5.9 μB, which may be that method's own error. Its formation energies are counted from that form. Each state is the lowest of its starts in that method, one of them with a moment on every atom, and other magnetic orders may be lower. The state at 0.0 Å has a moment in r²SCAN+rVV10 that differs from rev-vdW-DF2's by over 0.8 μB, so that method's structure may differ too. The state at 0.7 Å has a moment in r²SCAN+rVV10 that differs from rev-vdW-DF2's by over 0.8 μB, so that method's structure may differ too. The state at 3.0 Å has a moment in RPBE, BEEF-vdW and r²SCAN+rVV10 that differs from rev-vdW-DF2's by over 0.8 μB, so that method's structure may differ too. The state at 3.0 Å has almost no net moment in rev-vdW-DF2, and a second start, from scratch, found no lower state. The state at 4.6 Å has a moment in r²SCAN+rVV10 that differs from rev-vdW-DF2's by over 0.8 μB, so that method's structure may differ too. The state at 4.6 Å has almost no net moment in rev-vdW-DF2, and a second start, from scratch, found no lower state."}, {"member": "Ni"}, {"member": "Cu", "rev-vdW-DF2": -1.1, "RPBE": -1.0}, {"member": "Zn", "rev-vdW-DF2": -1.53, "RPBE": -1.38, "BEEF-vdW": -1.43, "r²SCAN+rVV10": -1.48}, {"member": "Ga", "rev-vdW-DF2": -1.74, "RPBE": -1.57, "BEEF-vdW": -1.59, "r²SCAN+rVV10": -1.73}, {"member": "Ge", "rev-vdW-DF2": -2.11, "RPBE": -1.93, "BEEF-vdW": -1.95, "r²SCAN+rVV10": -2.14}, {"member": "As", "rev-vdW-DF2": -2.71, "RPBE": -2.57, "BEEF-vdW": -2.55, "r²SCAN+rVV10": -2.86}, {"member": "Br", "note": "At 0.0 Å the guest lies 2.0 Å off the site, beside or over the vacancy, rather than in it. The state at 0.0 Å isn't the lowest that was found. A structure with the guest over 2.4 Å from the site lies 0.10 eV lower, in rev-vdW-DF2 on the structures' mesh, and such structures weren't sought for themselves.", "rev-vdW-DF2": -5.13, "RPBE": -5.22, "BEEF-vdW": -5.19, "r²SCAN+rVV10": -5.58}, {"member": "Zr", "rev-vdW-DF2": -1.45, "RPBE": -1.28, "BEEF-vdW": -1.21, "r²SCAN+rVV10": -1.56}, {"member": "Nb", "rev-vdW-DF2": -0.5, "RPBE": -0.4, "BEEF-vdW": -0.34, "r²SCAN+rVV10": -0.58}, {"member": "Mo", "rev-vdW-DF2": -0.07, "RPBE": -0.02, "BEEF-vdW": 0.02}, {"member": "Rh", "RPBE": -0.34}, {"member": "Pd", "rev-vdW-DF2": -0.88, "RPBE": -0.89, "BEEF-vdW": -0.92, "r²SCAN+rVV10": -0.9}, {"member": "Ag", "rev-vdW-DF2": -1.72, "RPBE": -1.72, "BEEF-vdW": -1.76, "r²SCAN+rVV10": -1.73}, {"member": "In", "rev-vdW-DF2": -2.57, "RPBE": -2.38, "BEEF-vdW": -2.39, "r²SCAN+rVV10": -2.56}, {"member": "Sn", "rev-vdW-DF2": -2.69, "RPBE": -2.45, "BEEF-vdW": -2.46, "r²SCAN+rVV10": -2.69}, {"member": "Sb", "rev-vdW-DF2": -3.0, "RPBE": -2.77, "BEEF-vdW": -2.73, "r²SCAN+rVV10": -3.08}, {"member": "I", "note": "At 0.0 Å the guest lies 1.3 Å off the site, beside or over the vacancy, rather than in it. The state at 0.0 Å isn't the lowest that was found. A structure with the guest over 2.4 Å from the site lies 0.10 eV lower, in rev-vdW-DF2 on the structures' mesh, and such structures weren't sought for themselves.", "rev-vdW-DF2": -4.99, "RPBE": -4.87, "BEEF-vdW": -4.83, "r²SCAN+rVV10": -5.31}, {"member": "Hf", "rev-vdW-DF2": -1.08, "r²SCAN+rVV10": -1.11}, {"member": "Ta", "RPBE": -0.2}, {"member": "W", "RPBE": 0.2, "r²SCAN+rVV10": 0.1}, {"member": "Ir", "rev-vdW-DF2": -0.1, "BEEF-vdW": -0.11}, {"member": "Pt", "rev-vdW-DF2": -0.69, "RPBE": -0.7, "BEEF-vdW": -0.71, "r²SCAN+rVV10": -0.73}]}]}